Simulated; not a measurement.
{"title": "HF turning OH into H₂O, with NH₃ as the proton's relay, on hydroxylated tetragonal SrTiO₃(001), SrO-ended, with 3.3 OH that bridge two Sr and 3.3 lattice OH per nm², with its F going to Ti", "sort": "an anion's removal by an acid", "process": "chemical etching, by neutral molecules or atoms in a vacuum, with no ions, light or solvent", "equation": "*Ti + *OH + HF(g) + NH₃(g) → *Ti–F + H₂O(g) + NH₃(g)", "notation": "A star marks an atom that is bound to the rest of the solid, a dot a dangling bond, and (g) one molecule or atom in the gas.", "surface": "hydroxylated tetragonal SrTiO₃(001), SrO-ended, with 3.3 OH that bridge two Sr and 3.3 lattice OH per nm².", "molecules": ["HF, hydrogen fluoride", "NH₃, ammonia"], "series": [{"series": "A molecule parts over two of the surface's atoms (the etchant: HF; the surface: hydroxylated tetragonal SrTiO₃(001), SrO-ended, with 3.3 OH that bridge two Sr and 3.3 lattice OH per nm²; the atoms to which its halves are drawn: Ti and OH)", "what_changes": "the proton's relay", "here": "NH₃"}, {"series": "A molecule parts over two of the surface's atoms (the etchant: HF; the proton's relay: NH₃; the atoms to which its halves are drawn: a cation and OH)", "what_changes": "the surface and its site", "here": "hydroxylated tetragonal SrTiO₃(001), SrO-ended, with 3.3 OH that bridge two Sr and 3.3 lattice OH per nm²; Ti and OH"}], "method": {"slab": "The slab was cut from the bulk crystal, with 5 planes, of which the lowest 2 are held. Water was split on it, at places that were sought with the learned potential PET-MAD and ranked in r²SCAN+rVV10. Its back has the same ending, which is held too. For this record DFT relaxed all but the 52 held atoms of the slab's 120 (Sr₂₄Ti₁₆H₁₆O₆₄), in a periodic cell of 11.00 by 11.00 Å at 90° (1.21 nm²) that is 27.5 Å high.", "dft": "Plane-wave PAW DFT, with a cutoff of 570 eV (around which the plane waves fade out), a 2×2 mesh of k-points shifted from Γ by 0.5 and 0.5 of a step, Gaussian smearing of 0.01 eV and a dipole correction. Each gas is one molecule in a box, at the same cutoff. Structures were converged on r²SCAN+rVV10's own forces, to 0.03 eV/Å unless a doubt says otherwise, by our optimiser, in which a learned potential only chooses the next point. Each energy is then a single point with a search for lower electronic states, magnetic ones included. The values in HSE06-D3(BJ), rev-vdW-DF2, RPBE and ωB97M-V are such single points on r²SCAN+rVV10's structures, and not those methods' own minima or saddles. RPBE has no dispersion term, so can put a state that dispersion binds, as it does a large adsorbed molecule, far too high.", "search": "Paths were searched with the potential PET-MAD (PET-MAD-S 1.6, learned from r²SCAN without spin), with D3(BJ) added. From 2 choices of reacting atoms it relaxed 179 poses with the bonds half made, tried to climb from 26 of them to saddles, and drove the bonds from 42 other starts, and found 2 paths, repeats included. The choices were of these sorts: over two atoms that aren't bonded; over two bonded atoms. 3 of the lowest paths were then tried in DFT. The record gives one that runs downhill from the gas if there is one, and otherwise the lowest, preferring those without side reactions. Each saddle has a negative curvature in DFT, and was followed down on both sides. A lower path, or another reaction altogether, may exist. Any barrier between the gas and the path's start wasn't searched for in DFT. Beside those counts, a second search from 40 new starts, with another learned potential, offered DFT one further path. The lowest product was also sought by a second search, from new starts.", "zero_point_terms": "They are harmonic, from the vibrations of 18 atoms at and around the reacting bonds, with all the others held.", "warnings": "The optimiser's points go through the program's interface for dynamics, which can warn of a trajectory's energy whenever the search jumps to an unrelated structure. A real change of electronic state at a given structure shows against its single point, and is then listed as a doubt."}, "known_errors": ["This sort of step hasn't been checked against measurements. Where 17 saddles from the same search were set against experiments, mostly for small molecules on silicon and metals, r²SCAN+rVV10's energy from the gas was off by 0.38 eV on average (70% of their mean size), and too low in 16.", "In a random 44 steps with a whole barrier, a harder search from another seed moved that by a mean 0.04 eV (3%), and lowered no highest saddle by over 0.05 eV, but in two it found only a barrier 0.3 or 0.5 eV (5 or 48%) higher. Of eight with a partial or stray path, it lowered one by 1.05 eV (75% of those barriers' mean). Of 11 with no barrier, it gave a saddle in one. ", "Energies are electronic ones, extrapolated to no smearing, with no zero-point, thermal or entropy terms and no spin–orbit coupling. They hold for this slab and coverage, and the slab's size wasn't varied for this case."], "doubts": ["Some of these results are doubtful; see the notes after them."], "reacting_bonds": {"mechanism_searched": "The molecule's F goes to Ti. Its H goes to OH, which leaves as H₂O. The proton goes by way of NH₃, which takes it and gives up one of its own.", "site_and_mechanism": "over two atoms that aren't bonded", "bonds_to_form": ["Ti73–F121", "N123–H122", "O116–H124"], "bonds_to_break": ["F121–H122", "N123–H124"], "bonds_free_to_break_or_stay": ["O116–Sr100", "O116–Sr104"]}, "outcome": "One saddle was found on the path. The step's largest rise is from the path's start to the products apart.", "values": [{"quantity": "barrier, for a later part of the step", "definition": "The energy of the saddle less that of the path's start.", "eV": {"r²SCAN+rVV10": 1.19, "HSE06-D3(BJ)": 1.21, "rev-vdW-DF2": 1.1, "RPBE": 0.82, "ωB97M-V": 1.18}, "agreement": "The slab's 4 methods with dispersion span 0.11 eV, or 9% of r²SCAN+rVV10's value.", "zero_point_term_to_add_eV": {"r²SCAN+rVV10": -0.04}}, {"quantity": "saddle's energy from the gas, for a later part of the step", "definition": "The energy of the saddle less that of the reactants apart. It's negative where the saddle lies below the gas's level.", "eV": {"r²SCAN+rVV10": -1.2, "HSE06-D3(BJ)": -1.07, "rev-vdW-DF2": -1.07, "RPBE": -0.66, "ωB97M-V": -1.11}, "agreement": "The slab's 4 methods with dispersion agree on the sign, and span 0.13 eV, or 11% of r²SCAN+rVV10's value. RPBE, without dispersion, has the same sign as r²SCAN+rVV10.", "zero_point_term_to_add_eV": {"r²SCAN+rVV10": 0.2}}, {"quantity": "reverse barrier, for a part of the step", "definition": "The energy of the saddle less that of the path's end.", "eV": {"r²SCAN+rVV10": 0.11, "HSE06-D3(BJ)": 0.1, "rev-vdW-DF2": 0.08, "RPBE": 0.11, "ωB97M-V": 0.14}, "agreement": "The slab's 4 methods with dispersion span 0.06 eV, or 55% of r²SCAN+rVV10's value.", "zero_point_term_to_add_eV": {"r²SCAN+rVV10": 0.02}}, {"quantity": "largest rise", "definition": "Each method's own largest rise from one state to a later one, between the reactants and the products, among the states that it calculated. In r²SCAN+rVV10 it's from the path's start to the products apart. In r²SCAN+rVV10 its surface after the step lies 0.47 eV above the lowest product found, so a better way to the gas may need up to that much less.", "eV": {"r²SCAN+rVV10": 2.55, "HSE06-D3(BJ)": 2.54, "rev-vdW-DF2": 2.34, "RPBE": 1.38, "ωB97M-V": 2.44}, "agreement": "The slab's 4 methods with dispersion span 0.21 eV, or 8% of r²SCAN+rVV10's value.", "zero_point_term_to_add_eV": {"r²SCAN+rVV10": -0.24}}, {"quantity": "adsorption energy", "definition": "The energy of the adsorbed complex less that of the reactants apart. It's negative where the gas binds, before it reacts. Only places near the reacting sites were searched.", "eV": {"r²SCAN+rVV10": -1.58, "HSE06-D3(BJ)": -1.45, "rev-vdW-DF2": -1.41, "RPBE": -0.71, "ωB97M-V": -1.36}, "agreement": "The slab's 4 methods with dispersion agree on the sign, and span 0.22 eV, or 14% of r²SCAN+rVV10's value. RPBE, without dispersion, has the same sign as r²SCAN+rVV10.", "zero_point_term_to_add_eV": {"r²SCAN+rVV10": 0.16}}, {"quantity": "reaction energy", "definition": "The energy of the products apart less that of the reactants apart. It's negative where the step releases energy. The surface after was relaxed from this path's end, and may not be in its lowest form.", "eV": {"r²SCAN+rVV10": 0.16, "HSE06-D3(BJ)": 0.27, "rev-vdW-DF2": 0.18, "RPBE": -0.11, "ωB97M-V": 0.15}, "agreement": "The slab's 4 methods with dispersion agree on the sign, and span 0.12 eV, or 75% of r²SCAN+rVV10's value. RPBE, without dispersion, has the opposite sign to r²SCAN+rVV10.", "zero_point_term_to_add_eV": {"r²SCAN+rVV10": 0.0}}, {"quantity": "reaction energy to the lowest product found", "definition": "The same equation's energy, to the lowest product of a separate search over sites and conformers, which a learned potential proposed and DFT relaxed. No path to that product was calculated. This case's series take this value. Its route or site: over two bonded atoms. In it Ti73 is bonded to O59, O71, O81, O89, O84 and F121; Sr98 is bonded to O92, O114, F121, O94, O77, O84, O96 and O71; Sr101 is bonded to O91, O113, O94, F121, O79, O81, O93 and O71; F121 is bonded to Ti73, Sr98, Sr101, Sr104 and Sr100.", "eV": {"r²SCAN+rVV10": -0.31, "HSE06-D3(BJ)": -0.22, "rev-vdW-DF2": -0.3, "RPBE": -0.55, "ωB97M-V": -0.31}, "agreement": "The slab's 4 methods with dispersion agree on the sign, and span 0.09 eV, or 29% of r²SCAN+rVV10's value. RPBE, without dispersion, has the same sign as r²SCAN+rVV10."}, {"quantity": "reaction energy before anything leaves", "definition": "The energy of the path's end less that of the reactants apart.", "eV": {"r²SCAN+rVV10": -1.31, "HSE06-D3(BJ)": -1.17, "rev-vdW-DF2": -1.15, "RPBE": -0.77, "ωB97M-V": -1.25}, "agreement": "The slab's 4 methods with dispersion agree on the sign, and span 0.16 eV, or 12% of r²SCAN+rVV10's value. RPBE, without dispersion, has the same sign as r²SCAN+rVV10.", "zero_point_term_to_add_eV": {"r²SCAN+rVV10": 0.18}}, {"quantity": "desorption energy of what leaves", "definition": "The energy of the products apart less that of the path's end. It includes the surface's relaxation afterwards, and no barrier to it was searched for. In r²SCAN+rVV10 its surface after the step lies 0.47 eV above the lowest product found, so a better way to the gas may need up to that much less.", "eV": {"r²SCAN+rVV10": 1.46, "HSE06-D3(BJ)": 1.43, "rev-vdW-DF2": 1.32, "RPBE": 0.67, "ωB97M-V": 1.4}, "agreement": "The slab's 4 methods with dispersion agree on the sign, and span 0.14 eV, or 10% of r²SCAN+rVV10's value. RPBE, without dispersion, has the same sign as r²SCAN+rVV10.", "zero_point_term_to_add_eV": {"r²SCAN+rVV10": -0.18}}], "notes": ["No rate is given, since the barrier or the vibrations that were calculated don't support one."], "states": {"about": "All of these are r²SCAN+rVV10's, unless a key names another method. An atom's number is its place in the cell, and a bonded neighbour is any atom within about 1.3 times the sum of the covalent radii, which at a saddle can be a mere contact. Energies count from the surface before the step, with any arriving gas far away. An imaginary wavenumber is from DFT's curvature along a direction that the optimiser's model gave, so its size is a lower limit. Stiff vibrations are the harmonic ones above 1300 cm⁻¹, of the atoms around the reacting bonds alone. A slab's gap and edges are those of the whole thin slab at its k-points, surface states and underside included, so they aren't the material's own. Those points omit Γ, so they can overstate even the slab's gap, and serve only to compare states. Where a molecule has no bound empty level, its LUMO is a state of its box. The dipole is the whole cell's, and is positive where its positive end is on top.", "in_order": [{"state": "the surface before the step", "is": "a minimum", "lengths_Å": {"O116–Sr100": 2.54, "O116–Sr104": 2.54}, "stiff_vibrations_per_cm": [2794, 3871], "bonded_neighbours_Å": {"Ti73": "O71 1.92, O59 1.93, O89 1.94, O84 1.94, O81 1.95, O106 2.09", "Sr100": "8 O at 2.54 to 2.93", "Sr104": "8 O at 2.54 to 2.93", "O116": "H120 0.96, Sr100 2.54, Sr104 2.54"}, "bader_charges_e": {"Ti73": 2.34, "Sr100": 1.63, "Sr104": 1.63, "O116": -1.33}, "gap_eV": {"r²SCAN+rVV10": 2.67, "HSE06-D3(BJ)": 3.81}, "band_edges_from_the_vacuum_eV": {"r²SCAN+rVV10": {"highest_filled": -4.85, "lowest_empty": -2.18}, "HSE06-D3(BJ)": {"highest_filled": -5.55, "lowest_empty": -1.74}}, "dipole_e_Å": 0.0}, {"state": "the first arriving gas", "is": "a molecule of HF", "lengths_Å": {"F121–H122": 0.92}, "stiff_vibrations_per_cm": [4095], "bonded_neighbours_Å": {"F121": "H122 0.92", "H122": "F121 0.92"}, "bader_charges_e": {"F121": -0.72, "H122": 0.72}, "homo_lumo_gap_eV": {"r²SCAN+rVV10": 9.73, "HSE06-D3(BJ)": 10.74}}, {"state": "the second arriving gas", "is": "a molecule of NH₃", "lengths_Å": {"N123–H124": 1.01}, "stiff_vibrations_per_cm": [1670, 1671, 3475, 3592, 3594], "bonded_neighbours_Å": {"N123": "H126 1.01, H124 1.01, H125 1.01", "H124": "N123 1.01"}, "bader_charges_e": {"N123": -1.05, "H124": 0.35}, "homo_lumo_gap_eV": {"r²SCAN+rVV10": 6.23, "HSE06-D3(BJ)": 6.76}}, {"state": "the adsorbed complex", "is": "a minimum off the path, the lowest that was found with the gas whole, which may lie at another site", "energy_eV": -1.58, "lengths_Å": {"N123–H122": 1.36, "F121–H122": 1.08, "N123–H124": 1.03, "F121–Sr100": 2.55, "H126–Sr102": 2.71}, "bonded_neighbours_Å": {"Sr100": "F121 2.55, 9 O at 2.56 to 3.12", "Sr102": "9 O at 2.51 to 3.11, N123 3.20", "F121": "H122 1.08, Sr100 2.55", "H122": "F121 1.08", "N123": "H125 1.01, H124 1.03, H126 1.04, Sr102 3.20", "H124": "N123 1.03", "H126": "N123 1.04"}, "bader_charges_e": {"Sr100": 1.64, "Sr102": 1.62, "F121": -0.8, "H122": 0.65, "N123": -1.19, "H124": 0.43, "H126": 0.46, "sum over the atoms from the gas": -0.06}, "gap_eV": {"r²SCAN+rVV10": 2.68, "HSE06-D3(BJ)": 3.82}, "dipole_e_Å": -0.04, "other_bonds_since_the_reactants": "Sr100–F121 and Sr102–N123 formed"}, {"state": "the path's start", "is": "a minimum", "energy_eV": -2.39, "lengths_Å": {"Ti73–F121": 3.86, "N123–H122": 1.01, "O116–H124": 0.98, "F121–H122": 2.39, "N123–H124": 1.85, "O116–Sr100": 5.04, "O116–Sr104": 2.59}, "bonded_neighbours_Å": {"Ti73": "O89 1.92, O59 1.93, O71 1.93, O81 1.95, O84 1.95, O106 2.11", "Sr100": "F121 2.45, O89 2.54, O96 2.54, O107 2.56, O80 2.67, O81 2.74, O95 2.78, O70 2.86", "Sr104": "F121 2.50, 8 O at 2.58 to 3.06", "O116": "H124 0.98, H120 0.99, Sr104 2.59, Sr97 2.78", "F121": "Sr100 2.45, Sr104 2.50", "H122": "N123 1.01", "N123": "H125 1.01, H122 1.01, H126 1.03", "H124": "O116 0.98"}, "bader_charges_e": {"Ti73": 2.34, "Sr100": 1.63, "Sr104": 1.66, "O116": -1.3, "F121": -0.85, "H122": 0.39, "N123": -1.15, "H124": 0.62, "sum over the atoms from the gas": -0.22}, "gap_eV": {"r²SCAN+rVV10": 2.64, "HSE06-D3(BJ)": 3.78}, "dipole_e_Å": -0.16, "other_bonds_since_the_reactants": "Sr97–O116, Sr100–F121 and Sr104–F121 formed"}, {"state": "the saddle", "is": "a saddle", "energy_eV": -1.2, "lengths_Å": {"Ti73–F121": 2.65, "N123–H122": 1.01, "O116–H124": 0.97, "F121–H122": 2.74, "N123–H124": 2.04, "O116–Sr100": 5.01, "O116–Sr104": 2.62}, "angles_deg": {"H122–F121–Ti73": 161, "F121–H122–N123": 120, "H124–N123–H122": 107, "N123–H124–O116": 135, "Sr100–O116–H124": 73, "Sr104–O116–H124": 121}, "imaginary_wavenumber_per_cm": 94, "bonded_neighbours_Å": {"Ti73": "O59 1.84, O89 1.90, O81 1.92, O84 1.92, O71 1.96", "Sr100": "F121 2.42, O96 2.55, O107 2.57, O81 2.59, O89 2.60, O80 2.67, O70 2.72, O95 2.74", "Sr104": "F121 2.42, 8 O at 2.57 to 2.86", "O116": "H124 0.97, H120 0.99, Sr104 2.62, Sr97 2.81", "F121": "Sr104 2.42, Sr100 2.42", "H122": "N123 1.01", "N123": "H125 1.01, H122 1.01, H126 1.03", "H124": "O116 0.97"}, "bader_charges_e": {"Ti73": 2.29, "Sr100": 1.63, "Sr104": 1.65, "O116": -1.29, "F121": -0.87, "H122": 0.37, "N123": -1.17, "H124": 0.61}, "gap_eV": {"r²SCAN+rVV10": 2.46, "HSE06-D3(BJ)": 3.69}, "dipole_e_Å": -0.37, "other_bonds_since_the_reactants": "Sr97–O116 formed, and Ti73–O106 parted"}, {"state": "the path's end", "is": "a minimum", "energy_eV": -1.31, "lengths_Å": {"Ti73–F121": 2.12, "N123–H122": 1.01, "O116–H124": 0.97, "F121–H122": 3.94, "N123–H124": 1.99, "O116–Sr100": 5.03, "O116–Sr104": 2.64}, "bonded_neighbours_Å": {"Ti73": "O59 1.87, O89 1.91, O81 1.92, O84 1.94, O71 1.94, F121 2.12", "Sr100": "O96 2.51, O107 2.53, O89 2.55, O81 2.61, O70 2.66, O80 2.66, O95 2.69, F121 2.72", "Sr104": "8 O at 2.53 to 2.87, F121 2.59", "O116": "H124 0.97, H120 0.99, Sr104 2.64, Sr97 2.86", "F121": "Ti73 2.12, Sr104 2.59, Sr100 2.72, Sr98 2.82", "H122": "N123 1.01", "N123": "H125 1.01, H122 1.01, H126 1.03", "H124": "O116 0.97"}, "bader_charges_e": {"Ti73": 2.33, "Sr100": 1.62, "Sr104": 1.65, "O116": -1.29, "F121": -0.85, "H122": 0.35, "N123": -1.16, "H124": 0.61}, "gap_eV": {"r²SCAN+rVV10": 2.49, "HSE06-D3(BJ)": 3.74}, "dipole_e_Å": -0.21, "other_bonds_since_the_reactants": "Sr97–O116, Sr98–F121, Sr100–F121 and Sr104–F121 formed, and Ti73–O106 parted"}, {"state": "the surface after the step", "is": "a minimum", "lengths_Å": {"Ti73–F121": 2.12}, "stiff_vibrations_per_cm": [3833], "bonded_neighbours_Å": {"Ti73": "O59 1.86, O89 1.92, O81 1.92, O84 1.93, O71 1.94, F121 2.12", "Sr100": "O107 2.51, O96 2.53, O89 2.57, O80 2.60, O81 2.61, O70 2.71, O95 2.74, F121 2.66", "Sr104": "O108 2.52, O93 2.55, O78 2.56, O84 2.59, O89 2.62, O95 2.73, O72 2.77, F121 2.59", "F121": "Ti73 2.12, Sr104 2.59, Sr100 2.66, Sr98 2.92, Sr101 3.04"}, "bader_charges_e": {"Ti73": 2.33, "Sr100": 1.62, "Sr104": 1.62, "F121": -0.85}, "gap_eV": {"r²SCAN+rVV10": 2.47, "HSE06-D3(BJ)": 3.73}, "band_edges_from_the_vacuum_eV": {"r²SCAN+rVV10": {"highest_filled": -4.99, "lowest_empty": -2.52}, "HSE06-D3(BJ)": {"highest_filled": -5.81, "lowest_empty": -2.08}}, "dipole_e_Å": -0.22, "other_bonds_since_the_reactants": "Sr98–F121, Sr100–F121, Sr101–F121 and Sr104–F121 formed, and Ti73–O106 parted"}, {"state": "the first leaving gas", "is": "a molecule of H₂O", "lengths_Å": {"O116–H124": 0.96}, "stiff_vibrations_per_cm": [1642, 3812, 3913], "bonded_neighbours_Å": {"O116": "H120 0.96, H124 0.96", "H124": "O116 0.96"}, "bader_charges_e": {"O116": -1.14, "H124": 0.57}, "homo_lumo_gap_eV": {"r²SCAN+rVV10": 7.22, "HSE06-D3(BJ)": 7.97}}, {"state": "the second leaving gas", "is": "a molecule of NH₃", "lengths_Å": {"N123–H122": 1.01}, "stiff_vibrations_per_cm": [1669, 1669, 3474, 3591, 3592], "bonded_neighbours_Å": {"H122": "N123 1.01", "N123": "H122 1.01, H126 1.01, H125 1.01"}, "bader_charges_e": {"H122": 0.35, "N123": -1.05}, "homo_lumo_gap_eV": {"r²SCAN+rVV10": 6.23, "HSE06-D3(BJ)": 6.76}}]}, "structures": {"about": "Positions in Å of the reacting groups and the atoms that hold them, with the vacuum along +z. The minima and saddles are r²SCAN+rVV10's. The slab is periodic in its plane, so two bonded atoms may be printed a cell apart.", "the path's start": "O59 2.60 8.42 12.44; O71 4.10 6.88 14.15; Ti73 2.75 8.25 14.35; O81 4.13 9.63 14.45; O84 1.38 6.88 14.40; O89 1.40 9.59 14.65; Sr97 -2.67 10.94 16.30; Sr98 2.81 5.41 16.29; Sr100 2.68 11.07 16.27; Sr104 -0.12 8.42 16.45; O106 3.06 7.92 16.41; O116 -1.60 9.39 18.34; H120 -2.58 9.32 18.41; F121 1.66 9.49 17.84; H122 0.82 10.95 19.53; N123 -0.01 11.44 19.22; H124 -1.26 10.09 18.94; H125 0.01 12.38 19.60; H126 0.05 11.46 18.20", "the saddle": "O59 2.65 8.37 12.45; O71 4.06 6.88 14.35; Ti73 2.71 8.30 14.29; O81 4.11 9.56 14.61; O84 1.38 6.95 14.58; O89 1.40 9.67 14.44; Sr97 -2.63 10.93 16.30; Sr98 2.90 5.44 16.51; Sr100 2.72 11.08 16.18; Sr104 -0.14 8.32 16.30; O106 3.92 7.13 17.90; O116 -1.47 9.35 18.31; H120 -2.45 9.33 18.44; F121 2.17 8.81 16.83; H122 1.48 10.17 19.11; N123 0.76 10.89 19.06; H124 -1.04 9.92 18.97; H125 1.13 11.74 19.48; H126 0.52 11.06 18.07", "the path's end": "O59 2.66 8.39 12.44; O71 4.03 6.85 14.35; Ti73 2.72 8.29 14.30; O81 4.15 9.56 14.53; O84 1.31 6.97 14.41; O89 1.43 9.69 14.43; Sr97 -2.61 10.94 16.29; Sr98 2.94 5.60 16.57; Sr100 2.73 11.07 16.13; Sr104 -0.13 8.32 16.25; O106 4.14 7.06 18.15; O116 -1.43 9.31 18.32; H120 -2.42 9.28 18.39; F121 2.46 8.38 16.40; H122 1.26 10.58 19.44; N123 0.49 11.18 19.16; H124 -1.08 9.98 18.94; H125 0.71 12.12 19.49; H126 0.41 11.19 18.13"}, "notes_on_the_results": {"doubts": ["This slab is the plain cut of the crystal's low-temperature form, and leaves out any reconstruction of the real face. Its octahedra have turned to tilt mainly about an axis in the plane, unlike the bare slab's. Its indices are the cubic cell's.", "At the path's start F121–H122 and N123–H124 parted already. No saddle was located for that, and one may lie higher.", "By the path's start O116 has already moved by over 1 Å, with Sr97–O116 formed, and Sr100–O116 parted. No saddle was located for that, and one may lie higher."]}, "run_times": ["search for the step's paths with the learned potential PET-MAD and D3(BJ) (126 atoms): 14,993 s on 16 vCPUs (AMD EPYC).", "starts for a second search with the learned potential PET-MAD and D3(BJ) (126 atoms): 629 s on 8 vCPUs (AMD EPYC).", "searches for saddles and their ends with a learned potential, and not DFT (126 atoms): 307 s on one shared H100.", "single points on a second search's paths with the learned potential PET-MAD and D3(BJ) (126 atoms): 218 s on 4 vCPUs (AMD EPYC).", "r²SCAN+rVV10 relaxation, with the learned potential PET-MAD choosing the steps, 11 runs (119 to 126 atoms): 88 to 444 s each on 16 vCPUs (AMD EPYC, AMD EPYC 9755, Intel Xeon).", "r²SCAN+rVV10 single point, with a search for lower electronic states, 14 runs (119 to 126 atoms): 216 to 1,033 s each on 16 vCPUs (AMD EPYC, Intel Xeon, Intel Xeon 6975P-C).", "r²SCAN+rVV10 relaxation of a molecule in the DFT code, with the learned potential PET-MAD choosing the steps, 5 runs (2 to 4 atoms): 11 to 27 s each on 8 vCPUs (AMD EPYC, Intel Xeon).", "r²SCAN+rVV10 single point of a molecule in the DFT code, with a search for lower electronic states, 5 runs (2 to 4 atoms): 17 to 32 s each on 8 vCPUs (AMD EPYC, Intel Xeon).", "r²SCAN+rVV10 search for saddles and their ends in the DFT code, with the learned potential PET-MAD choosing the steps (126 atoms): 2,717 s on 16 vCPUs (Intel Xeon).", "search for the lowest product with the learned potential PET-MAD and D3(BJ), 2 runs (122 to 126 atoms): 420 to 510 s each on 16 vCPUs (AMD EPYC).", "first guesses at the step's saddles with the learned potential PET-MAD and D3(BJ) (122 atoms): 512 s on 16 vCPUs (AMD EPYC).", "relaxations with a learned potential, and not DFT (119 atoms): 27 s on one shared H100.", "checks of the proposed structures with the learned potential PET-MAD and D3(BJ) (122 atoms): 51 s on 8 vCPUs (Intel Xeon).", "relaxations with the learned potential PET-MAD and D3(BJ) (119 atoms): 67 s on 8 vCPUs (AMD EPYC).", "rev-vdW-DF2 single point, with a search for lower electronic states, 3 runs (119 to 126 atoms): 169 to 415 s each on 16 vCPUs (AMD EPYC, Intel Xeon).", "RPBE single point, with a search for lower electronic states, 3 runs (119 to 126 atoms): 180 to 211 s each on 16 vCPUs (AMD EPYC, AMD EPYC 9755, Intel Xeon).", "HSE06-D3(BJ) single point, with a search for lower electronic states, 2 runs (119 to 120 atoms): 1,791 to 3,485 s each on 16 vCPUs (Intel Xeon).", "a run of the DFT code that needed more memory, 3 runs (119 to 120 atoms): 2,146 to 3,257 s each on 16 vCPUs (Intel Xeon).", "ωB97M-V single point, with a search for lower electronic states, 3 runs (119 to 126 atoms): 80 to 117 s each on one H100.", "rev-vdW-DF2 single point of a molecule in the DFT code, with a search for lower electronic states, 4 runs (2 to 4 atoms): 9 to 15 s each on 8 vCPUs (AMD EPYC).", "RPBE single point of a molecule in the DFT code, with a search for lower electronic states, 4 runs (2 to 4 atoms): 6 to 10 s each on 8 vCPUs (AMD EPYC).", "HSE06-D3(BJ) single point of a molecule in the DFT code, with a search for lower electronic states, 4 runs (2 to 4 atoms): 10 to 15 s each on 8 vCPUs (AMD EPYC).", "ωB97M-V single point of a molecule in the DFT code, with a search for lower electronic states, 4 runs (2 to 4 atoms): 30 to 43 s each on 8 vCPUs (AMD EPYC).", "rev-vdW-DF2 single points on 4 structures in the DFT code, with a search for lower electronic states (126 atoms): 494 s on 16 vCPUs (AMD EPYC).", "RPBE single points on 4 structures in the DFT code, with a search for lower electronic states (126 atoms): 765 s on 16 vCPUs (Intel Xeon).", "HSE06-D3(BJ) single points on 4 structures in the DFT code, with a search for lower electronic states (126 atoms): 17,765 s on 16 vCPUs (Intel Xeon).", "ωB97M-V single points on 4 structures in the DFT code, with a search for lower electronic states (126 atoms): 376 s on one H100.", "r²SCAN+rVV10 force constants by finite differences in the DFT code, 6 runs (119 to 126 atoms): 1,663 to 3,483 s each on 16 vCPUs (AMD EPYC, Intel Xeon, Intel Xeon 6975P-C).", "r²SCAN+rVV10 force constants by finite differences in the DFT code, 4 runs (2 to 4 atoms): 25 to 72 s each on 8 vCPUs (AMD EPYC).", "HSE06-D3(BJ) single point, with a search for lower electronic states (126 atoms): 34 s on one H100."]}